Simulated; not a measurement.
{"material": "amorphous Y₀.₆Al₀.₄O₀.₉₁N₀.₃₉ on Si", "family": "amorphous insulators on silicon, germanium and other cubic channels", "design": {"channel": "Si", "host": "Y", "guest": "Al", "share": 0.4, "nitrogen": 0.3}, "what": "one cell of amorphous Y₀.₆Al₀.₄O₀.₉₁N₀.₃₉", "formula": "Al20Y30N20O45", "method": "Quenched from the melt with the learned potential PET-MAD, which also gave the vibrations, and relaxed with its cell in r²SCAN (our DFT code). The gap with vibrations is from one snapshot, so its difference from the gap at rest is noisy. A gap is at Γ. It passes over one filled level for every 20 anions, and up to as many empty ones that are spread over fewer than ten atoms. The optical permittivity is from r²SCAN in VASP.", "check_against_measurements": {"summary": "This method failed its check, against internal photoemission from one group on 12 channels and photoemission from seven groups on silicon. Between channels, a change in the insulator's conduction edge over the channel's valence edge was 0.68 eV off (root mean square), where 0.5 was allowed and predicting no change gives 0.70. A change of insulator was 0.69 eV off for electrons, against 0.64, and 0.87 for holes, against 0.92. Without silica, both were about twice as far off as predicting no change. Against internal photoemission, the conduction edges of insulators other than silica lay 0.5 eV too low on silicon, on average, and 0.5 eV too high on germanium. Barriers for holes were 0.7 eV too high on average, and Al₂O₃'s and HfO₂'s on silicon 0.9 to 2.3 eV too high. Nine of the alloy channels weren't compared, SiGe among them. The channel's gap, which the barrier for electrons subtracts, is unchecked, as are the density, the permittivity and the bonds.", "properties": {}}, "caveats": ["By our own rule, a cell is partly crystallised if its cations' strongest Bragg peak is over half a perfect crystal's. Glassy ones have 0.15 to 0.4 of it, and some lie between.", "The hybrid's gaps of these glasses can miss those of real films by about 2 eV either way. Silica's is 9.9 eV against a measured 8.9 (Afanas'ev and Stesmans, 2000)."], "quench_ps": 13.8, "partly_crystallised": false, "density_g_cm3": 4.238, "optical_permittivity_zz": 4.011, "gap_ev": {"r2scan": 2.721, "hse06": 3.476, "dielectric_dependent_pbe0": 4.19, "dielectric_dependent_pbe0_with_vibrations": 4.147}, "cations": {"Al": {"anions_around": 4.05, "median_bond_angstrom": 1.814}, "Y": {"anions_around": 5.833, "median_bond_angstrom": 2.323}}, "largest_force_left_ev_angstrom": 0.021, "structure_from_learned_potential": {"lattice_angstrom": [[11.834, 0.0, 0.0], [0.0, 11.834, 0.0], [0.0, 0.0, 11.834]], "sites_fractional": [["N", 0.677, 0.845, 0.5429], ["Y", 0.83, 0.983, 0.4994], ["Y", 0.3489, 0.0608, 0.6759], ["O", 0.5243, 0.4869, 0.4571], ["Y", 0.1745, 0.8378, 0.9269], ["N", 0.5887, 0.0577, 0.6987], ["Y", 0.2765, 0.5511, 0.9573], ["Al", 0.8299, 0.2923, 0.7716], ["O", 0.7265, 0.5182, 0.1192], ["N", 0.0181, 0.8955, 0.01], ["N", 0.664, 0.3004, 0.2079], ["O", 0.2829, 0.0857, 0.0578], ["O", 0.2176, 0.827, 0.1373], ["O", 0.7427, 0.3649, 0.4485], ["N", 0.5143, 0.137, 0.9851], ["Y", 0.6465, 0.4403, 0.5886], ["Y", 0.3901, 0.8025, 0.1932], ["O", 0.5469, 0.4002, 0.0037], ["O", 0.8908, 0.43, 0.7482], ["Y", 0.1145, 0.6704, 0.1524], ["Y", 0.3952, 0.318, 0.4988], ["Al", 0.3008, 0.1288, 0.204], ["Y", 0.7224, 0.3416, 0.0331], ["Y", 0.3272, 0.791, 0.491], ["Al", 0.1603, 0.6657, 0.6931], ["O", 0.6951, 0.6894, 0.3739], ["Al", 0.6398, 0.8337, 0.3884], ["Al", 0.3751, 0.0737, 0.9392], ["Al", 0.8773, 0.5082, 0.1245], ["Y", 0.4706, 0.8008, 0.9125], ["N", 0.115, 0.38, 0.9176], ["O", 0.9549, 0.4125, 0.5163], ["O", 0.5743, 0.8099, 0.7581], ["O", 0.942, 0.1614, 0.5621], ["N", 0.3535, 0.4139, 0.8537], ["Al", 0.2276, 0.4109, 0.2521], ["O", 0.1059, 0.4118, 0.3383], ["O", 0.762, 0.2688, 0.6382], ["O", 0.048, 0.1891, 0.0421], ["Y", 0.2117, 0.3289, 0.7636], ["N", 0.6695, 0.1178, 0.4615], ["Al", 0.7622, 0.7136, 0.5127], ["N", 0.2667, 0.6465, 0.5825], ["O", 0.8638, 0.6817, 0.8314], ["Al", 0.7702, 0.9466, 0.1892], ["N", 0.7749, 0.5946, 0.6091], ["N", 0.1105, 0.8027, 0.7452], ["O", 0.1746, 0.5469, 0.7825], ["Y", 0.8501, 0.7862, 0.9858], ["Al", 0.4311, 0.5439, 0.3511], ["Al", 0.5758, 0.9068, 0.6449], ["Al", 0.031, 0.8461, 0.4274], ["N", 0.8977, 0.4051, 0.0086], ["O", 0.9901, 0.9875, 0.3877], ["O", 0.7522, 0.9203, 0.3353], ["Y", 0.0043, 0.5348, 0.8824], ["O", 0.9104, 0.2603, 0.3607], ["Al", 0.112, 0.9265, 0.6525], ["Y", 0.0679, 0.9548, 0.1969], ["O", 0.5645, 0.5126, 0.7412], ["O", 0.3754, 0.6811, 0.3415], ["Y", 0.8625, 0.7079, 0.2825], ["Y", 0.6882, 0.4644, 0.3067], ["N", 0.8855, 0.5132, 0.2813], ["O", 0.3535, 0.6803, 0.84], ["Y", 0.4926, 0.0482, 0.4152], ["Al", 0.9596, 0.4025, 0.3565], ["O", 0.8883, 0.0354, 0.1673], ["O", 0.9353, 0.6424, 0.0918], ["O", 0.4115, 0.6775, 0.0616], ["O", 0.3333, 0.1808, 0.8355], ["O", 0.666, 0.0473, 0.1674], ["Y", 0.4853, 0.3109, 0.1579], ["O", 0.0256, 0.6044, 0.6343], ["Al", 0.9072, 0.5117, 0.6213], ["O", 0.7078, 0.2623, 0.86], ["Y", 0.1463, 0.0865, 0.4613], ["O", 0.2018, 0.0549, 0.2823], ["O", 0.3152, 0.4513, 0.3703], ["Y", 0.3774, 0.5455, 0.7101], ["O", 0.2172, 0.5164, 0.1475], ["O", 0.6379, 0.6974, 0.9489], ["O", 0.9524, 0.9606, 0.6644], ["Y", 0.7573, 0.1712, 0.2942], ["N", 0.2912, 0.2842, 0.1902], ["Y", 0.5644, 0.576, 0.0615], ["O", 0.4817, 0.9116, 0.0736], ["N", 0.9031, 0.7788, 0.4844], ["Al", 0.6367, 0.1742, 0.6044], ["N", 0.2761, 0.3967, 0.6053], ["Y", 0.6593, 0.075, 0.8693], ["O", 0.3473, 0.9463, 0.8653], ["O", 0.1279, 0.663, 0.9709], ["O", 0.5056, 0.8755, 0.3412], ["O", 0.5335, 0.2875, 0.6317], ["O", 0.7753, 0.8059, 0.1498], ["Y", 0.1701, 0.5, 0.5035], ["Al", 0.5305, 0.0457, 0.1135], ["Y", 0.2167, 0.2601, 0.0183], ["Al", 0.9961, 0.112, 0.694], ["O", 0.7814, 0.9569, 0.9321], ["Al", 0.8599, 0.2797, 0.5089], ["N", 0.1503, 0.0777, 0.671], ["N", 0.9408, 0.1937, 0.8219], ["Y", 0.6776, 0.6567, 0.7747], ["O", 0.4489, 0.1068, 0.2303], ["O", 0.5055, 0.4952, 0.2293], ["Y", 0.4973, 0.3074, 0.8411], ["Y", 0.9342, 0.0524, 0.9792], ["Al", 0.9923, 0.295, 0.9506], ["O", 0.0375, 0.7854, 0.2866], ["N", 0.3439, 0.1361, 0.4969], ["Y", 0.9326, 0.7684, 0.6825], ["N", 0.1606, 0.8888, 0.5058], ["O", 0.4376, 0.9177, 0.5787]]}, "structure_after_r2scan": {"lattice_angstrom": [[11.706, -0.207, 0.164], [-0.207, 11.675, -0.271], [0.164, -0.271, 12.072]], "sites_fractional": [["N", 0.6702, 0.8277, 0.5559], ["Y", 0.8348, 0.9831, 0.4999], ["Y", 0.381, 0.0689, 0.6508], ["O", 0.5228, 0.4831, 0.4525], ["Y", 0.1674, 0.8415, 0.9359], ["N", 0.5925, 0.0614, 0.6787], ["Y", 0.2872, 0.5556, 0.9459], ["Al", 0.8246, 0.2919, 0.7624], ["O", 0.7204, 0.5203, 0.118], ["N", 0.0117, 0.9046, 0.018], ["N", 0.6592, 0.2949, 0.1964], ["O", 0.281, 0.1324, 0.0427], ["O", 0.2086, 0.8218, 0.1417], ["O", 0.7487, 0.3621, 0.4315], ["N", 0.528, 0.1149, 0.9808], ["Y", 0.6477, 0.4385, 0.5755], ["Y", 0.3797, 0.7996, 0.2006], ["O", 0.5411, 0.4003, 0.9994], ["O", 0.8922, 0.4295, 0.7473], ["Y", 0.1101, 0.6553, 0.1538], ["Y", 0.3906, 0.3137, 0.4833], ["Al", 0.2918, 0.1355, 0.1934], ["Y", 0.7165, 0.3406, 0.0229], ["Y", 0.3327, 0.7921, 0.4949], ["Al", 0.167, 0.678, 0.6919], ["O", 0.6899, 0.6734, 0.3837], ["Al", 0.6324, 0.8177, 0.4075], ["Al", 0.3771, 0.0831, 0.9344], ["Al", 0.8721, 0.5124, 0.1174], ["Y", 0.4784, 0.8108, 0.9275], ["N", 0.1143, 0.3781, 0.8966], ["O", 0.9518, 0.421, 0.5157], ["O", 0.6022, 0.8518, 0.7885], ["O", 0.9388, 0.1635, 0.5629], ["N", 0.3524, 0.4086, 0.8423], ["Al", 0.2266, 0.4211, 0.2638], ["O", 0.0997, 0.4496, 0.339], ["O", 0.7596, 0.2789, 0.6284], ["O", 0.0256, 0.2133, 0.043], ["Y", 0.2207, 0.2903, 0.7612], ["N", 0.6936, 0.1207, 0.4501], ["Al", 0.7638, 0.705, 0.5181], ["N", 0.2694, 0.6424, 0.5801], ["O", 0.8559, 0.6901, 0.8293], ["Al", 0.7558, 0.9409, 0.2102], ["N", 0.7741, 0.5931, 0.6154], ["N", 0.1163, 0.816, 0.7469], ["O", 0.1951, 0.5758, 0.7874], ["Y", 0.8335, 0.7839, 0.9908], ["Al", 0.4319, 0.5441, 0.354], ["Al", 0.5756, 0.9028, 0.6549], ["Al", 0.0349, 0.8392, 0.4315], ["N", 0.8933, 0.4137, 0.9964], ["O", 0.9955, 0.98, 0.3914], ["O", 0.7511, 0.8966, 0.3483], ["Y", 0.0145, 0.5364, 0.8683], ["O", 0.9292, 0.2642, 0.3605], ["Al", 0.1209, 0.9367, 0.6544], ["Y", 0.0582, 0.9439, 0.2039], ["O", 0.5671, 0.4971, 0.7344], ["O", 0.3771, 0.6794, 0.3396], ["Y", 0.854, 0.7099, 0.283], ["Y", 0.6828, 0.4631, 0.2994], ["N", 0.8797, 0.5117, 0.2715], ["O", 0.4099, 0.6631, 0.839], ["Y", 0.5198, 0.0574, 0.3719], ["Al", 0.9533, 0.4161, 0.3573], ["O", 0.8741, 0.0365, 0.1833], ["O", 0.9298, 0.6523, 0.0976], ["O", 0.4027, 0.6749, 0.0662], ["O", 0.3667, 0.168, 0.8142], ["O", 0.6467, 0.0388, 0.2081], ["Y", 0.4785, 0.3048, 0.1484], ["O", 0.0281, 0.6035, 0.6529], ["Al", 0.9048, 0.5132, 0.6289], ["O", 0.7012, 0.2635, 0.8491], ["Y", 0.1625, 0.0797, 0.4566], ["O", 0.1968, 0.0521, 0.2693], ["O", 0.3099, 0.4579, 0.3816], ["Y", 0.3735, 0.5353, 0.7038], ["O", 0.2103, 0.4909, 0.1345], ["O", 0.6437, 0.6964, 0.953], ["O", 0.9557, 0.9644, 0.6628], ["Y", 0.7731, 0.1869, 0.2866], ["N", 0.2874, 0.2895, 0.2136], ["Y", 0.5604, 0.5785, 0.0646], ["O", 0.4936, 0.8968, 0.0969], ["N", 0.9048, 0.7738, 0.4911], ["Al", 0.6409, 0.1749, 0.5882], ["N", 0.2651, 0.3737, 0.6021], ["Y", 0.6626, 0.0605, 0.8522], ["O", 0.3391, 0.9371, 0.9044], ["O", 0.1301, 0.6602, 0.977], ["O", 0.5019, 0.8712, 0.3671], ["O", 0.5293, 0.2805, 0.6087], ["O", 0.7615, 0.8022, 0.1561], ["Y", 0.1627, 0.4913, 0.5145], ["Al", 0.5369, 0.0402, 0.1105], ["Y", 0.1892, 0.3009, 0.0464], ["Al", 0.9957, 0.1171, 0.689], ["O", 0.7719, 0.9611, 0.9497], ["Al", 0.8628, 0.2774, 0.5022], ["N", 0.1562, 0.0936, 0.6671], ["N", 0.929, 0.1916, 0.8165], ["Y", 0.6666, 0.6612, 0.7765], ["O", 0.4398, 0.1102, 0.2103], ["O", 0.5004, 0.4925, 0.2287], ["Y", 0.5073, 0.3207, 0.8226], ["Y", 0.9241, 0.0571, 0.9976], ["Al", 0.9829, 0.2987, 0.9324], ["O", 0.037, 0.7744, 0.292], ["N", 0.3633, 0.1202, 0.4731], ["Y", 0.9333, 0.7737, 0.6869], ["N", 0.1653, 0.8894, 0.5072], ["O", 0.4277, 0.8913, 0.6211]]}, "run_times": ["r²SCAN and HSE06 on the channel's crystal in our DFT code (8 atoms): 26 s on 16 vCPUs (Intel Xeon).", "melt, quench and vibrations of the glass with PET-MAD, 6 runs (115 atoms): 888 to 2,512 s each on 4 vCPUs (AMD EPYC, Intel Xeon).", "r²SCAN relaxation of the glass in our DFT code, 6 runs (115 atoms): 103 to 400 s each on 16 vCPUs (AMD EPYC, Intel Xeon).", "levels of the glass in our DFT code, once with HSE06 and twice with dielectric-dependent PBE0, 6 runs (115 atoms): 204 to 385 s each on 16 vCPUs (AMD EPYC, Intel Xeon).", "melt and quench of the insulator on the channel with PET-MAD, 10 runs (224 atoms): 1,008 to 1,258 s each on 16 vCPUs (AMD EPYC).", "r²SCAN relaxation of the stack in our DFT code, 10 runs (224 atoms): 82 to 234 s each on 16 vCPUs (AMD EPYC, Intel Xeon)."]}